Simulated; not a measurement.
{"formula": "FePd2Te6", "space_group": "C2/m", "property": "band gap", "method": {"name": "HSE06, without phonons or spin–orbit coupling", "program": "dft", "known_error": "In our tests HSE06 left no gap in two magnets that are measured to have one of about 1 eV or more."}, "notes": ["The calculation keeps the crystal's symmetry, so it could miss a gap that needs orbitals or charges to order, or atoms to pair.", "The remaining notes are on the crystal's structure and ground state.", "r²SCAN+rVV10 can give a metal moments that are too large, or that the real one lacks, and can choose the wrong order."], "values": {"band_gap_eV": 0.0}, "structure": {"cell": {"a": 12.72, "b": 4.001, "c": 8.708, "beta": 94.35}, "sites": [["Fe", "2a", 0, 0, 0], ["Pd", "4i", 0.3343, 0, 0.668], ["Te", "4i", 0.1353, 0, 0.5324], ["Te", "4i", 0.195, 0, 0.1304], ["Te", "4i", 0.4673, 0, 0.1942]], "relaxed_in": "r²SCAN+rVV10", "starting_structure": "a calculated one from the Alexandria database"}, "ground_state": {"method": "r²SCAN+rVV10", "program": "dft", "energy_above_hull_meV_per_atom": 30, "band_gap_eV": 0.0, "band_gap_with_spin_orbit_eV": 0.0, "magnetic_order": "antiferromagnetic"}, "run_times": {"this_property": ["HSE06 single point with band energies, 2 runs (18 atoms, 36 k-points, bands at 15 k-points, spin-polarised): 4.0 to 5.6 min each on 32 vCPUs (AMD EPYC).", "PBEsol+U single point, 2 runs (18 atoms, 8 k-points, spin-polarised): 49 to 82 s each on 4 vCPUs (AMD EPYC).", "PBEsol+U search for the lowest filling of the orbitals (18 atoms, 8 k-points, spin-polarised, light settings): 14 min on 4 vCPUs (AMD EPYC).", "Together these used 6.2 vCPU-hours."]}}